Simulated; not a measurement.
{"formula": "Am2(CN2)Cl2", "space_group": "C2/m", "property": "Bader charges", "method": {"name": "r²SCAN, with Bader's analysis of the density", "program": "our DFT code", "known_error": "In our tests on over 100 crystals, our DFT code's and VASP's mean charges of an element differed by 0.01 e in the median, and by about 0.3 e at most, in perchlorates, where our DFT code's match a calculation with all the electrons."}, "notes": ["A Bader charge is not an oxidation state: in a salt it's usually smaller, and in an alloy it also counts how the atoms share the space.", "Our own script averages the atoms' charges, and gives any maximum of the density on a bond between two like atoms of a non-metal or metalloid to those atoms.", "The values leave out spin–orbit coupling.", "The remaining notes are on the crystal's structure and ground state.", "Nearly all the compounds of Am from which the hull is built are copies of like elements' compounds, so a missing competing phase is likelier than usual.", "A partly filled 5f shell has several states in r²SCAN, and a calculation can end in one that is up to 0.1 eV per atom above the lowest, with another gap and another ranking of the magnetic orders. In our tests against measurement, r²SCAN bound trivalent americium too weakly, by about 0.8 eV for each Am atom, and tetravalent by 0.4. So it can make americium divalent where it really isn't.", "The ground state's moments on americium are the spins alone, without the orbital moments that spin–orbit coupling brings. In trivalent americium, the usual kind, the orbital moment cancels the spin, so americium may really have no moment.", "r²SCAN puts the filled 5f levels of americium too high and the empty ones too low, so the real gap may be much wider than r²SCAN's, as it was by 1.5 to 2 eV in our tests of three dioxides.", "The ground state's two gaps alone don't show whether spin–orbit coupling has inverted the bands.", "With spin–orbit coupling a gap in r²SCAN is usually too narrow, unless the bands are inverted, so it needn't be nearer the real one than the gap without.", "r²SCAN can choose the wrong magnetic order, or give one to a crystal that really has none."], "caution": "The crystal's structure or ground state is in some doubt; see the notes after the results.", "structure": {"cell": {"a": 9.704, "b": 4.153, "c": 7.167, "beta": 98.71}, "sites": [["Am", "4i", 0.3203, 0, 0.2312], ["C", "2a", 0, 0, 0], ["N", "4i", 0.1153, 0, 0.9479], ["Cl", "4i", 0.3725, 0, 0.6512]], "relaxed_in": "r²SCAN", "starting_structure": "a guess, made by putting other elements into another crystal's structure, with its cell estimated from like compounds, by learned potentials and a fit to DFT's volumes"}, "values": {"mean_charges_e": {"Am": 1.58, "C": 1.71, "N": -1.63, "Cl": -0.8}, "mean_basin_volumes_Å3": {"Am": 22.8, "C": 6.4, "N": 16.0, "Cl": 29.4}}, "ground_state": {"method": "r²SCAN", "program": "our DFT code", "energy_above_hull_meV_per_atom": 0, "magnetic_order": "ferromagnetic", "kind_of_order_is_decided_in_this_method": false}, "notes_on_the_results": {"notes": ["The remaining notes are on the crystal's structure and ground state.", "The magnetic order is undecided, since the lowest states are too close to rank with confidence.", "The gap depends on the order: in r²SCAN and on the same k-points, another state, with opposed spins and no net moment, has a gap that is 0.16 eV wider."]}, "run_times": {"this_property": ["Our DFT code, r²SCAN single point with Bader charges (7 atoms, 320 k-points, spin-polarised): 9 s on 16 vCPUs (AMD EPYC)."]}}